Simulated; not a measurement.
{"material": "amorphous SiO₂/largely crystalline HfO₂ with an oxide layer of 50% Ba and 50% Li", "family": "dipole layers between amorphous silica and largely crystalline hafnia", "design": {"dopant": "Li", "codopant": "Ba", "share": 50}, "added_cations_1e14_per_cm2": {"Ba": 3.63, "Li": 3.63}, "method": "Learned potentials made this structure. NEP89 quenched the two films, and PET-MAD relaxed them, and then, with every mass set to 25 u, melted the middle of the stack at 5000 K, held it at 3200 K for 4.5 ps, cooled it to 1400 K in 9 ps and then to 100 K, and relaxed it. r²SCAN at 500 eV (PAW, Γ point, dipole correction) then relaxed it for up to 12 steps, towards 0.12 eV/Å. Atoms tagged 0 stayed where the potentials put them, and those tagged 2 moved as one body. The undoped stacks' and crystalline oxides' values were calculated beforehand in the DFT code, with the same PAW files. A threshold shift is the vacuum step of a blank, which is the same stack with a layer of HfO₂, less this stack's.", "check_against_measurements": "This method missed its check: for six elements, differences between mean shifts were 0.32 V off, where 0.25 was allowed and predicting no change gives 0.44. That supports a large change's direction, and not its size. The other quantities are unchecked. No measured shift was compared for Ba. No measured shift was compared for Li.", "limits": "There is no silicon channel, gate metal or fixed charge, and the layer was put at the interface by hand. The potentials have no explicit long-range electrostatics. PET-MAD's energies favour large dipoles more than r²SCAN's do, so it probably exaggerates differences between layers. The slab's free faces can set its gap. The melt's height is fixed by an assumed volume for each oxide, which the added thickness mostly repeats.", "note": "This is one small glass. Its step scatters from glass to glass by 0.6 to 1.2 V, depending on the layer, so only the mean of many is a prediction. A state's shares are as the DFT code divides it among the atoms, and another division would give other shares.", "zero_of_the_shifts": "The blank only adds HfO₂ to HfO₂, which should shift nothing, yet its vacuum step lies 0.26 ± 0.05 V from that of the stack with no layer, for an unknown cause. So the zero of these shifts is unsure by about that much, and those from the blank were mostly more negative than the measured ones.", "threshold_shift_of_all_cells_V": {"mean": -1.158, "standard_error": 0.077, "cells": 126, "mean_from_the_stack_with_no_layer": -0.893}, "r2SCAN": {"vacuum_step_hafnia_less_silica_eV": 0.711, "slab_gap_eV": 3.571, "highest_filled_state_shares": {"O": 0.89, "Si": 0.0, "Hf": 0.04, "Ba": 0.05, "Li": 0.01}, "lowest_empty_state_shares": {"O": 0.65, "Si": 0.32, "Hf": 0.01, "Ba": 0.02, "Li": 0.01}, "threshold_shift_V": -1.165, "largest_force_left_eV_per_angstrom": 0.188, "dopants": {"Ba": {"effective_coordination_number": 5.78, "oxygen_bond_angstrom": 2.737, "share_of_its_oxygens_on_Si": 0.62, "share_of_its_oxygens_on_Hf": 0.62}, "Li": {"effective_coordination_number": 3.34, "oxygen_bond_angstrom": 1.955, "share_of_its_oxygens_on_Si": 0.42, "share_of_its_oxygens_on_Hf": 0.58}}, "Si_O_Si_bridges": 43, "oxygens_on_one_Si": 10, "O_O_bonds": 0}, "structure_from_the_learned_potentials": {"cell_angstrom": [10.5, 10.5, 29.0], "elements": "O O Si Si Si O O O Si O O Si O O Si O Si O Si Si O O O O O Si O Si O O O O Si O Si Si O O Si O O O O Si O O O O O O Si O O Si O O O O O O Si O Si O Si Si O O O Si Si O O O O O O O Hf O O Hf O Hf O Hf Hf O Hf O Hf Hf O O Hf O O O Hf O O O O O O Hf O O Hf O O Hf O O Hf O Hf O Hf O Hf Hf Hf O Hf O Hf O O O Hf O O O O O O O O O Hf O O Hf O O O O Ba Li Ba Ba O Ba Li Li Li O", "tags": "11100011100110011011101000011110000000100010011110101111001111101011100022111121112122111221121122212221122111211111211112212211121212112211111211111111111111", "positions_angstrom": [[1.802, 7.571, 11.639], [8.65, 10.213, 11.098], [0.888, 6.321, 11.204], [5.177, 0.056, 6.986], [10.236, 8.836, 7.371], [8.065, 0.122, 8.685], [0.452, 0.477, 14.7], [1.996, 9.916, 10.211], [7.095, 3.23, 10.881], [1.141, 4.42, 7.765], [4.697, 5.555, 5.805], [0.505, 2.092, 14.912], [7.196, 2.701, 12.366], [2.021, 5.082, 5.4], [1.091, 3.98, 6.199], [1.418, 9.845, 12.76], [5.415, 9.522, 12.131], [6.965, 6.523, 6.948], [9.459, 10.38, 9.785], [4.852, 4.928, 9.622], [1.085, 6.194, 9.602], [5.476, 10.496, 8.548], [8.134, 6.686, 9.395], [4.266, 1.364, 6.586], [8.49, 2.088, 6.956], [3.159, 6.142, 5.931], [2.283, 10.496, 5.615], [6.564, 0.536, 9.637], [1.271, 4.962, 12.012], [10.483, 1.132, 9.692], [5.122, 6.34, 10.37], [9.384, 10.019, 6.575], [2.674, 8.983, 6.129], [4.204, 9.258, 6.706], [2.622, 1.268, 6.599], [8.585, 3.684, 6.612], [8.774, 4.814, 7.792], [2.877, 6.382, 7.518], [1.65, 0.947, 9.699], [6.706, 0.15, 6.379], [2.934, 7.616, 5.247], [1.292, 8.655, 6.96], [1.348, 8.443, 15.054], [8.154, 0.487, 7.106], [1.854, 2.555, 6.02], [6.242, 8.225, 11.711], [3.25, 4.719, 9.45], [5.877, 0.171, 11.04], [5.559, 3.867, 10.652], [9.471, 7.399, 7.179], [1.467, 4.449, 13.607], [7.084, 4.106, 6.021], [7.322, 5.954, 11.882], [1.677, 9.896, 14.408], [7.02, 2.067, 9.713], [5.145, 6.206, 13.158], [10.009, 3.853, 5.766], [5.543, 4.683, 8.168], [3.838, 9.225, 11.942], [9.789, 6.435, 11.411], [8.448, 5.825, 10.742], [0.858, 5.517, 14.672], [2.256, 9.14, 11.602], [2.164, 1.002, 8.158], [5.844, 6.655, 11.827], [2.068, 5.464, 8.581], [1.667, 2.586, 15.838], [2.166, 2.062, 10.682], [8.36, 4.21, 10.45], [8.352, 6.4, 7.811], [6.032, 5.204, 6.695], [10.206, 9.215, 8.952], [9.328, 3.372, 22.109], [1.823, 10.233, 21.49], [5.187, 2.247, 14.66], [5.791, 10.082, 13.575], [10.49, 6.265, 17.794], [2.808, 8.214, 20.02], [3.265, 8.633, 21.938], [2.43, 6.966, 17.794], [7.613, 4.58, 20.011], [8.836, 8.811, 18.283], [9.907, 8.716, 23.753], [5.881, 3.815, 20.754], [1.853, 1.638, 23.415], [3.034, 1.596, 21.752], [5.084, 0.417, 15.464], [5.0, 5.776, 20.842], [3.26, 1.714, 18.454], [4.082, 3.415, 21.904], [8.64, 1.454, 21.904], [0.516, 0.151, 19.783], [7.813, 7.005, 18.516], [6.764, 4.789, 22.649], [5.835, 10.499, 20.81], [1.847, 1.745, 20.038], [9.719, 7.066, 21.868], [7.166, 7.78, 23.68], [5.89, 6.653, 22.728], [4.924, 6.894, 18.283], [9.834, 10.208, 21.613], [1.458, 3.588, 21.615], [1.934, 8.684, 23.568], [6.82, 1.957, 20.996], [7.178, 0.708, 16.155], [0.58, 6.959, 23.328], [1.677, 6.848, 21.63], [9.913, 1.817, 20.269], [8.653, 5.05, 18.178], [2.364, 5.219, 19.897], [1.846, 5.064, 23.638], [3.606, 8.719, 18.084], [9.957, 3.408, 18.022], [0.02, 8.626, 19.339], [10.255, 6.853, 15.92], [7.564, 9.228, 19.936], [8.673, 5.276, 21.87], [8.724, 5.62, 16.079], [0.705, 3.515, 19.67], [4.296, 4.697, 16.462], [1.188, 6.875, 19.498], [2.977, 5.209, 21.929], [0.465, 3.421, 23.309], [9.211, 8.46, 16.378], [8.336, 8.576, 22.275], [9.849, 1.456, 23.597], [6.18, 7.533, 19.693], [10.122, 5.239, 20.047], [4.577, 1.479, 17.087], [7.333, 10.37, 22.273], [3.792, 5.211, 18.257], [9.87, 5.247, 23.65], [2.268, 10.396, 18.338], [5.35, 8.424, 21.491], [7.393, 6.935, 21.293], [5.205, 9.365, 19.153], [3.895, 6.8, 22.99], [4.261, 0.057, 22.176], [4.44, 9.094, 16.349], [7.442, 3.49, 17.345], [8.525, 1.83, 17.088], [4.39, 1.32, 20.054], [4.908, 3.705, 19.002], [0.641, 10.306, 23.203], [2.227, 3.488, 18.219], [3.115, 0.116, 14.592], [9.444, 2.325, 15.386], [9.469, 0.305, 18.198], [6.774, 4.345, 14.572], [5.569, 3.155, 17.259], [3.527, 6.828, 14.962], [8.322, 0.461, 13.563], [3.009, 4.184, 13.814], [4.069, 2.242, 12.448], [0.761, 3.011, 11.418], [3.529, 3.228, 15.432], [0.963, 3.881, 16.868], [0.623, 2.987, 13.48]]}, "structure_after_r2SCAN": {"cell_angstrom": [10.5, 10.5, 29.0], "elements": "O O Si Si Si O O O Si O O Si O O Si O Si O Si Si O O O O O Si O Si O O O O Si O Si Si O O Si O O O O Si O O O O O O Si O O Si O O O O O O Si O Si O Si Si O O O Si Si O O O O O O O Hf O O Hf O Hf O Hf Hf O Hf O Hf Hf O O Hf O O O Hf O O O O O O Hf O O Hf O O Hf O O Hf O Hf O Hf O Hf Hf Hf O Hf O Hf O O O Hf O O O O O O O O O Hf O O Hf O O O O Ba Li Ba Ba O Ba Li Li Li O", "tags": "11100011100110011011101000011110000000100010011110101111001111101011100022111121112122111221121122212221122111211111211112212211121212112211111211111111111111", "positions_angstrom": [[1.599, 7.703, 11.609], [8.108, 10.221, 10.875], [0.754, 6.44, 11.111], [5.177, 0.056, 6.986], [10.236, 8.836, 7.371], [8.065, 0.122, 8.685], [0.124, 0.798, 14.509], [2.053, 9.998, 10.191], [7.04, 3.215, 10.903], [1.141, 4.42, 7.765], [4.697, 5.555, 5.805], [0.142, 2.382, 14.873], [7.179, 2.737, 12.397], [2.021, 5.082, 5.4], [1.091, 3.98, 6.199], [1.129, 10.04, 12.619], [5.159, 9.666, 12.232], [6.965, 6.523, 6.948], [9.307, 10.319, 9.772], [4.854, 4.979, 9.614], [1.068, 6.265, 9.534], [5.476, 10.496, 8.548], [8.024, 6.719, 9.356], [4.266, 1.364, 6.586], [8.49, 2.088, 6.956], [3.159, 6.142, 5.931], [2.283, 10.496, 5.615], [6.582, 0.427, 9.816], [1.079, 5.094, 11.936], [10.378, 1.021, 9.852], [5.106, 6.425, 10.306], [9.384, 10.019, 6.575], [2.674, 8.983, 6.129], [4.204, 9.258, 6.706], [2.622, 1.268, 6.599], [8.585, 3.684, 6.612], [8.774, 4.814, 7.792], [2.877, 6.382, 7.518], [1.572, 0.986, 9.695], [6.706, 0.15, 6.379], [2.934, 7.616, 5.247], [1.292, 8.655, 6.96], [1.056, 8.822, 14.96], [8.154, 0.487, 7.106], [1.854, 2.555, 6.02], [6.017, 8.362, 11.847], [3.246, 4.748, 9.469], [5.53, 0.252, 11.062], [5.539, 3.924, 10.653], [9.471, 7.399, 7.179], [1.154, 4.744, 13.587], [7.084, 4.106, 6.021], [7.221, 6.136, 11.878], [1.388, 10.25, 14.265], [6.97, 2.013, 9.794], [4.951, 6.208, 13.07], [10.009, 3.853, 5.766], [5.543, 4.683, 8.168], [3.604, 9.217, 12.161], [9.661, 6.588, 11.289], [8.314, 5.899, 10.732], [0.508, 5.868, 14.564], [2.09, 9.253, 11.616], [2.164, 1.002, 8.158], [5.707, 6.772, 11.816], [2.068, 5.464, 8.581], [1.258, 2.822, 15.883], [1.972, 2.208, 10.599], [8.252, 4.282, 10.481], [8.352, 6.4, 7.811], [6.032, 5.204, 6.695], [10.206, 9.215, 8.952], [8.828, 3.914, 21.952], [1.323, 10.774, 21.334], [4.913, 2.599, 14.53], [5.517, 10.278, 13.658], [9.997, 6.796, 17.71], [2.317, 8.743, 19.863], [2.765, 9.174, 21.782], [1.914, 7.483, 17.628], [7.118, 5.118, 19.844], [8.369, 9.296, 18.096], [9.407, 9.258, 23.597], [5.398, 4.352, 20.636], [1.353, 2.179, 23.258], [2.534, 2.138, 21.596], [4.741, 0.836, 15.443], [4.496, 6.32, 20.687], [2.707, 2.202, 18.252], [3.582, 3.956, 21.748], [8.14, 1.995, 21.748], [0.004, 0.669, 19.652], [7.308, 7.521, 18.311], [6.264, 5.33, 22.493], [5.32, 11.039, 20.644], [1.328, 2.274, 19.868], [9.219, 7.608, 21.711], [6.666, 8.321, 23.524], [5.39, 7.194, 22.572], [4.414, 7.422, 18.132], [9.334, 10.749, 21.457], [0.958, 4.13, 21.459], [1.434, 9.226, 23.412], [6.31, 2.489, 20.824], [6.784, 1.094, 16.16], [0.08, 7.5, 23.172], [1.177, 7.39, 21.474], [9.39, 2.351, 20.096], [8.186, 5.579, 18.049], [1.86, 5.754, 19.754], [1.346, 5.605, 23.482], [3.092, 9.214, 17.928], [9.495, 3.91, 17.854], [-0.486, 9.138, 19.21], [9.938, 7.321, 15.818], [7.077, 9.762, 19.717], [8.173, 5.818, 21.713], [8.39, 6.101, 15.907], [0.222, 4.049, 19.523], [3.83, 5.154, 16.384], [0.698, 7.414, 19.372], [2.477, 5.751, 21.773], [-0.035, 3.962, 23.153], [8.838, 8.94, 16.169], [7.836, 9.117, 22.118], [9.349, 1.997, 23.44], [5.679, 8.077, 19.528], [9.609, 5.755, 19.905], [4.102, 2.011, 16.937], [6.833, 10.911, 22.116], [3.308, 5.715, 18.16], [9.37, 5.788, 23.493], [1.759, 10.887, 18.168], [4.85, 8.966, 21.335], [6.891, 7.485, 21.13], [4.692, 9.89, 18.997], [3.395, 7.341, 22.834], [3.761, 0.598, 22.02], [4.013, 9.544, 16.224], [7.001, 3.99, 17.182], [8.11, 2.33, 17.053], [3.852, 1.838, 19.87], [4.455, 4.25, 18.887], [0.141, 10.847, 23.046], [1.75, 4.036, 18.088], [2.777, 0.558, 14.405], [9.065, 2.597, 15.317], [9.017, 0.785, 18.074], [6.683, 4.566, 14.447], [5.113, 3.718, 17.199], [3.302, 7.165, 14.836], [8.026, 0.485, 13.786], [2.68, 4.472, 13.839], [3.813, 2.605, 12.382], [0.547, 3.106, 11.434], [3.242, 3.583, 15.401], [0.541, 4.298, 16.702], [0.287, 3.304, 13.477]]}, "run_times": ["melt and quench of 2 cells with the learned potential PET-MAD, 64 runs (158 atoms): 1,966 to 4,964 s each on 4 vCPUs (AMD EPYC, Intel Xeon).", "r²SCAN relaxation, 126 runs (158 atoms): 101 to 1,729 s each on 16 vCPUs (AMD EPYC, Intel Xeon).", "HSE06 single point, 4 runs (158 atoms): 410 to 620 s each on 16 vCPUs (AMD EPYC)."]}